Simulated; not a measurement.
{"formula": "MgAl2O4", "space_group": "Fd-3m", "property": "an insulator's band gap by Slater's half-occupation idea, a semilocal stand-in for GW", "method": {"name": "the DFT-1/2 method, starting from the crystal as relaxed in r²SCAN", "program": "VASP 6.6.1; Quantum ESPRESSO 7.5 for the free atoms' tabulated potentials", "run_in": "PBEsol-1/2", "in_general": "Ferreira, Marques and Teles's method (2008) adds to PBEsol the change in an atom's potential on losing half an electron, cut off to give the widest gap. It is self-consistent, without spin–orbit coupling. Quantum ESPRESSO's atomic code gives that change in the potential, and VASP the levels. Our own scripts trim the change, add it to the PAW data, choose the shells and radii, and find the band edges.", "caveats": ["Its base functional and its rule for d shells were kept here partly because the alternatives overshot measured gaps further, and this crystal may have been among those compared."]}, "values": {"band_gap_in_PBEsol-1/2_in_eV": 8.03, "excess_of_the_least_direct_gap_over_the_band_gap_in_PBEsol-1/2_in_eV": 0}, "structure": {"origin_choice": 2, "cell": {"a": 8.084}, "sites": [["Mg", "8a", 0.125, 0.125, 0.125], ["Al", "16d", 0.5, 0.5, 0.5], ["O", "32e", 0.2636, 0.2636, 0.2636]], "relaxed_in": "r²SCAN", "starting_structure": "a measured one from the Crystallography Open Database"}, "notes_on_the_results": {"notes": ["Band gap in PBEsol-1/2, by VASP, on the structure that r²SCAN gave: 8.03 eV, direct, at Γ.", "In plain PBEsol, the valence top's projection on the atoms' orbitals is 97% O p. Half an electron was taken from O 2p.", "The radius was scanned on a coarser k-mesh, where plain PBEsol gives a gap of 5.28 eV. With O 2p's potential cut off at 1.24, 1.45 and 1.70 Å, the gap is 7.83, 8.01 and 7.46 eV, so 1.39 Å was taken, at the peak of a curve through those.", "With the correction, the projection is 97% O p at the valence top, and 54% O s, 33% Al s and 13% Mg s at the conduction bottom. Only 44% of the bottom projects on the atoms' orbitals, so much of it lies outside their spheres, which those shares don't show.", "Band gap in r²SCAN itself, by our DFT code in the ground state: 6.20 eV, indirect, from a point near k = (0.24, 0.24, 0.05) to Γ. Here k is in the reciprocal axes of the conventional cell."]}, "run_times": {"this_calculation": ["VASP, PBEsol-1/2 ground state and band-edge search, with the coarser runs that choose the correction (14 atoms, 4×4×4 k-mesh): 64 s on 16 vCPUs (AMD EPYC)."]}}